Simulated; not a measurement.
{"formula": "TlMnSe2", "space_group": "R-3m", "property": "Bader charges", "method": {"name": "r²SCAN, with Bader's analysis of the density", "program": "our DFT code", "known_error": "In our tests on over 100 crystals, our DFT code's and VASP's mean charges of an element differed by 0.01 e in the median, and by about 0.3 e at most, in perchlorates, where our DFT code's match a calculation with all the electrons."}, "notes": ["A Bader charge is not an oxidation state: in a salt it's usually smaller, and in an alloy it also counts how the atoms share the space.", "Our own script averages the atoms' charges, and gives any maximum of the density on a bond between two like atoms of a non-metal or metalloid to those atoms.", "Electrons between the atoms, as in an electride, count as an atom's unless the density has a maximum there.", "The values leave out spin–orbit coupling.", "The remaining notes are on the crystal's structure and ground state.", "Without a U, r²SCAN can turn an insulating sulfide or selenide with moments into a metal, as r²SCAN did GaV₄S₈ in our tests, though most such metals had no gap in HSE06 either.", "r²SCAN can give a metal moments that are too large, or that the real one lacks, and can choose the wrong order."], "caution": "The crystal's structure or ground state is in some doubt; see the notes after the results.", "structure": {"cell": {"a": 3.856, "c": 22.27}, "sites": [["Tl", "3a", 0, 0, 0], ["Mn", "3b", 0, 0, 0.5], ["Se", "6c", 0, 0, 0.2292]], "relaxed_in": "r²SCAN", "starting_structure": "a calculated one from the Open Quantum Materials Database"}, "values": {"mean_charges_e": {"Tl": 0.53, "Mn": 1.19, "Se": -0.86}, "mean_basin_volumes_Å3": {"Tl": 28.0, "Mn": 11.7, "Se": 27.9}}, "ground_state": {"method": "r²SCAN", "program": "our DFT code", "energy_above_hull_meV_per_atom": 11, "magnetic_order": "ferromagnetic"}, "notes_on_the_results": {"notes": ["The remaining notes are on the crystal's structure and ground state.", "The crystal lies 11 meV per atom above another structure of this formula, one from our own calculations in space group Pnma."]}, "run_times": {"this_property": ["Our DFT code, r²SCAN single point with Bader charges (4 atoms, 2,704 k-points, spin-polarised): 36 s on 16 vCPUs (Intel Xeon)."]}}